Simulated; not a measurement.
{"formula": "KBaAmO4", "space_group": "I4mm", "property": "orbital make-up of the electronic states", "method": {"name": "r²SCAN, with Löwdin's projections of the states", "program": "our DFT code", "known_error": "In our tests on 61 crystals, our DFT code and VASP agreed within 0.05 eV on a centre and 1 point on a share nine times in ten, but another choice of orbitals often changes a share by 10 to 60% of itself, and typically moves a centre by 0.1 eV, or by 0.3 for an early metal's d and 0.7 for a metal's p."}, "notes": ["Our DFT code projects the states on free atoms' orbitals, made orthogonal by Löwdin's method, and our own script averages over energy, so counts and shares are approximate.", "A shell's centre is the mean energy of the middle 80% of its filled states, over all its element's atoms, and its marks are the means around their 10% and 90% points. Its count includes its share of the bonds, so a formally empty shell has one too.", "What a shell has below the lowest energy that is counted, as in the 2s bands of N, O and F, is left out, so its count can be short.", "Energies are from the valence-band top, and states are counted down to −12 eV, or −17 for K 3p and Ba 5p. A shell may have gaps between its marks, so its centre is a mean and needn't be a level. Weight in a distant band can pull a mark far out, and the centre too.", "In reality the 5f states of Am are much changed by spin–orbit coupling and by correlation, which are left out, so their figures are only a rough guide.", "The shares of the highest filled and the lowest empty state are means over any states that are degenerate with them. Those within 0.3 eV can differ, since a flatter band nearby can outweigh that state.", "The rest of the states lies in shells that aren't named, such as most elements' outer s, or in no orbital, as between the atoms. Most metals' empty p shells aren't projected on, so their neighbours' counts and shares take in part of that weight.", "The empty d shell of Ba is projected on for the shares, and not for the counts.", "The d shells of Ba and Am are wide enough to take in part of the neighbours' states, so their weight in the filled states can be too high.", "These states are calculated without spin–orbit coupling, which would split Ba 5p.", "The remaining notes are on the crystal's structure and ground state.", "Nearly all the compounds of Am from which the hull is built are copies of like elements' compounds, so a missing competing phase is likelier than usual.", "A partly filled 5f shell has several states in r²SCAN, and a calculation can end in one that is up to 0.1 eV per atom above the lowest, with another gap and another ranking of the magnetic orders. In our tests against measurement, r²SCAN bound trivalent americium too weakly, by about 0.8 eV for each Am atom, and tetravalent by 0.4. So it can make americium divalent where it really isn't.", "r²SCAN puts the filled 5f levels of americium too high and the empty ones too low, so the real gap may be much wider than r²SCAN's, as it was by 1.5 to 2 eV in our tests of three dioxides.", "With spin–orbit coupling a gap in r²SCAN is usually too narrow, so it needn't be nearer the real one than the gap without.", "r²SCAN can choose the wrong magnetic order, or give one to a crystal that really has none."], "caution": "The crystal's structure or ground state is in some doubt; see the notes after the results.", "structure": {"cell": {"a": 4.337, "c": 13.181}, "sites": [["K", "2a", 0, 0, 0], ["Ba", "2a", 0, 0, 0.2938], ["Am", "2a", 0, 0, 0.6428], ["O", "2a", 0, 0, 0.4901], ["O", "2a", 0, 0, 0.7981], ["O", "4b", 0, 0.5, 0.153]], "relaxed_in": "r²SCAN", "starting_structure": "a guess, made by putting other elements into another crystal's structure, with its cell estimated from like compounds, by learned potentials and a fit to DFT's volumes"}, "values": {"filled_shells": {"K 3p": {"electrons_per_atom": 5.9, "centre_eV": -12.81, "lower_mark_eV": -12.9, "upper_mark_eV": -12.8}, "Ba 5p": {"electrons_per_atom": 5.9, "centre_eV": -11.62, "lower_mark_eV": -11.8, "upper_mark_eV": -10.9}, "Am 6d": {"electrons_per_atom": 1.6, "centre_eV": -3.32, "lower_mark_eV": -5.1, "upper_mark_eV": -2.3}, "Am 5f": {"electrons_per_atom": 5.8, "centre_eV": -1.32, "lower_mark_eV": -2.9, "upper_mark_eV": -0.1}, "O 2p": {"electrons_per_atom": 4.8, "centre_eV": -2.39, "lower_mark_eV": -3.7, "upper_mark_eV": -1.0}}, "shares_within_0.3_eV_of_the_valence_band_top_percent": {"Am 5f": 63, "O 2p": 31, "Ba 5d": 2, "Am 6d": 1, "the rest": 3}, "shares_within_0.3_eV_of_the_conduction_band_bottom_percent": {"Am 5f": 70, "O 2p": 23, "Ba 5d": 1, "Am 6d": 1, "the rest": 5}, "shares_of_the_highest_filled_state_percent": {"Am 5f": 59, "O 2p": 38, "Ba 5d": 1, "the rest": 2}, "shares_of_the_lowest_empty_state_percent": {"Am 5f": 72, "O 2p": 21, "Ba 5d": 1, "Am 6d": 1, "the rest": 5}}, "ground_state": {"method": "r²SCAN", "program": "our DFT code", "energy_above_hull_meV_per_atom": 0, "magnetic_order": "antiferromagnetic"}, "notes_on_the_results": {"notes": ["The highest energy at which K 3p holds most of the states is −12.67 eV, and the next band begins 0.80 eV above that. The highest energy at which Ba 5p holds most of the states is −11.32 eV, and the next band begins 6.90 eV above that.", "The remaining notes are on the crystal's structure and ground state.", "The ground state's moments on americium are the spins alone, without the orbital moments that spin–orbit coupling brings. The real moments on americium, and their order, may be quite different, or they may vanish."]}, "run_times": {"this_property": ["Our DFT code, r²SCAN single point with density of states, 2 runs (14 atoms, 100 k-points, 900-point k-mesh for the density of states, spin-polarised): 1.8 to 2.0 min each on 16 vCPUs (Intel Xeon).", "Of these, the runs added for the analysis of the shells (methods run: r²SCAN) used 29 vCPU-minutes.", "Of these, the runs added for the analysis of the band edges (methods run: r²SCAN) used 32 vCPU-minutes.", "A calculation may also rest on runs that weren't added for it."]}}